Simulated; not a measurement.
{"formula": "Y2MnIr4P3", "space_group": "P-4m2", "property": "orbital make-up of the electronic states", "method": {"name": "r²SCAN, with Löwdin's projections of the states", "program": "our DFT code", "known_error": "In our tests on 61 crystals, our DFT code and VASP agreed within 0.05 eV on a centre and 1 point on a share nine times in ten, but another choice of orbitals often changes a share by 10 to 60% of itself, and typically moves a centre by 0.1 eV, or by 0.3 for an early metal's d and 0.7 for a metal's p."}, "notes": ["Our DFT code projects the states on free atoms' orbitals, made orthogonal by Löwdin's method, and our own script averages over energy, so counts and shares are approximate.", "A shell's centre is the mean energy of the middle 80% of its filled states, over all its element's atoms, and its marks are the means around their 10% and 90% points. Its count includes its share of the bonds, so a formally empty shell has one too.", "Energies are from the Fermi level, and states are counted down to −12 eV, or −17 for Y 4d and P 3p. A shell may have gaps between its marks, so its centre is a mean and needn't be a level. Weight in a distant band can pull a mark far out, and the centre too.", "Densities of states are of both spins, and are converged to about 5%, except beside narrow peaks and in dips. Those at the Fermi level are averaged over about 0.1 eV, so beside a steep edge they take in its tail.", "The rest of the states lies in shells that aren't named, such as most elements' outer s, or in no orbital, as between the atoms. Most metals' empty p shells aren't projected on, so their neighbours' counts and shares take in part of that weight.", "The d shell of Y is wide enough to take in part of the neighbours' states, so its weight in the filled states and at the Fermi level can be too high.", "These states are calculated without spin–orbit coupling, which would split Ir 5d.", "The remaining notes are on the crystal's structure and ground state.", "r²SCAN can give a metal moments that are too large, or that the real one lacks, and can choose the wrong order."], "values": {"filled_shells": {"Y 4d": {"electrons_per_atom": 2.2, "centre_eV": -3.2, "lower_mark_eV": -8.9, "upper_mark_eV": -0.5}, "Mn 3d": {"electrons_per_atom": 5.7, "centre_eV": -2.82, "lower_mark_eV": -5.0, "upper_mark_eV": -1.0}, "Ir 5d": {"electrons_per_atom": 7.9, "centre_eV": -3.81, "lower_mark_eV": -6.4, "upper_mark_eV": -1.6}, "P 3p": {"electrons_per_atom": 3.6, "centre_eV": -5.6, "lower_mark_eV": -7.7, "upper_mark_eV": -1.4}}, "states_at_the_fermi_level_per_eV_per_atom": 0.37, "mean_states_per_eV_per_atom_in_ranges_from_the_fermi_level": {"−1.5 to 0 eV": 0.49, "−0.3 to 0 eV": 0.36, "0 to 0.3 eV": 0.31, "0 to 1.5 eV": 0.47}, "shares_at_the_fermi_level_percent": {"Y 4d": 30, "Ir 5d": 25, "Mn 3d": 14, "P 3p": 13, "the rest": 18}, "states_at_the_fermi_level_per_eV_per_atom_of_its_element": {"Y 4d": 0.55, "Mn 3d": 0.53, "Ir 5d": 0.23, "P 3p": 0.16}}, "structure": {"cell": {"a": 4.037, "c": 9.913}, "sites": [["Y", "2g", 0, 0.5, 0.2515], ["Mn", "1a", 0, 0, 0], ["Ir", "1c", 0.5, 0.5, 0.5], ["Ir", "1d", 0, 0, 0.5], ["Ir", "2g", 0, 0.5, 0.8668], ["P", "1b", 0.5, 0.5, 0], ["P", "2g", 0, 0.5, 0.6379]], "relaxed_in": "r²SCAN", "starting_structure": "a calculated one from the Alexandria database"}, "ground_state": {"method": "r²SCAN", "program": "our DFT code", "energy_above_hull_meV_per_atom": 46, "magnetic_order": "antiferromagnetic"}, "notes_on_the_results": {"notes": ["Within 1.5 eV of the Fermi level the density of states, per eV and atom and averaged over about 0.1 eV, is highest (0.74) at −1.40 eV. Within 1.5 eV of the Fermi level it is lowest (0.24) at −0.45 eV."]}, "run_times": {"this_property": ["Our DFT code, r²SCAN single point with density of states (20 atoms, 144 k-points, 1,008-point k-mesh for the density of states, spin-polarised): 2.6 min on 16 vCPUs (AMD EPYC)."]}}